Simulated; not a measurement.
{"formula": "RbMgFe2Cl8", "space_group": "C2/m", "property": "relaxed structure and formation energy", "method": {"name": "r²SCAN+U+rVV10 (U = 2.5 eV on Fe)", "program": "dft", "known_error": "On oxides and halides with a U in our tests, it missed measured formation enthalpies by 0.03 eV per atom and volumes by 2% on average. Its competing phases and elements may have used any of our builds. Put on one zero, their energies agreed within 0.13 meV per atom in nine of ten, but about one magnetic run in fifty ended in another state."}, "notes": ["A learned potential took the relaxation's first steps, and DFT finished it. No distortion of lower symmetry was looked for, except any that an order of spins or orbitals brings, so the crystal may be unstable against one.", "The hull is built from a list of measured and predicted phases of these elements, in the same method. Most of those were relaxed by a learned potential and then loosely by DFT, which in a few left the potential's cell as it was.", "The energies of the metals with a U, and of O₂, F₂ and Cl₂, each have a shift that is fitted to measured formation enthalpies.", "The states at the Fermi level are averaged over about 0.1 eV.", "A label such as Cl1 counts that element's sites, in the structure's order.", "The formation energy is relative to bcc Rb, hcp Mg, Fe's fitted energy and Cl₂'s fitted energy.", "Our list of phases has no other structure of this formula, so none was compared.", "r²SCAN+U+rVV10 can choose the wrong magnetic order, or give one to a crystal that really has none."], "caution": "Some of these results are doubtful; see the notes after them.", "structure": {"cell": {"a": 10.198, "b": 7.052, "c": 9.12, "beta": 100.13}, "sites": [["Rb", "2a", 0, 0, 0], ["Mg", "2c", 0, 0, 0.5], ["Fe", "4i", 0.3942, 0, 0.7112], ["Cl", "4i", 0.2415, 0, 0.4984], ["Cl", "4i", 0.319, 0, 0.9251], ["Cl", "8j", 0.0329, 0.2466, 0.7024]], "relaxed_in": "r²SCAN+U+rVV10 (U = 2.5 eV on Fe)", "before_relaxation": {"source": "a calculated one from the Alexandria database", "space_group": "C2/m", "cell": {"a": 10.558, "b": 7.168, "c": 9.571, "beta": 96.43}, "sites": [["Rb", "2a", 0, 0, 0], ["Mg", "2c", 0, 0, 0.5], ["Fe", "4i", 0.3813, 0, 0.7044], ["Cl", "4i", 0.2386, 0, 0.5117], ["Cl", "4i", 0.3123, 0, 0.9138], ["Cl", "8j", 0.0111, 0.245, 0.6945]]}}, "values": {"formation_energy_eV_per_atom": -1.51, "energy_above_hull_meV_per_atom": 85, "band_gap_eV": 0.0, "states_at_fermi_level_per_eV_per_atom": 0.68, "unenhanced_sommerfeld_coefficient_mJ_per_K2_per_mol_of_atoms": 1.61, "density_g_per_cm3": 2.6, "volume_Å3_per_atom": 26.91, "magnetic_order": "ferromagnetic", "kind_of_order_is_decided_in_this_method": false, "net_moment_μB_per_formula_unit": 9.0, "dimensions_of_bonding": 3, "is_polar": false, "nearest_neighbours_Å": {"Fe–Cl": 2.22, "Mg–Cl": 2.47, "Rb–Cl": 3.29}, "neighbours": {"Rb": "10 Cl (4 at 3.29, 2 at 3.44 and 4 at 3.98 Å) [2 more Cl at 4.77 Å]", "Mg": "6 Cl (2 at 2.47 and 4 at 2.52 Å) [MgCl₆ octahedron]", "Fe": "4 Cl (1 at 2.22, 1 at 2.26 and 2 at 2.29 Å) [FeCl₄ tetrahedron, angles 103 to 118°]", "Cl1": "1 Fe at 2.26 Å and 1 Mg at 2.47 Å", "Cl2": "1 Fe at 2.22 Å and 3 Rb (1 at 3.44 and 2 at 3.98 Å)", "Cl3": "1 Fe at 2.29 Å, 1 Mg at 2.52 Å and 1 Rb at 3.29 Å"}, "lowest_mixture_of_other_formulas": [{"formula": "Rb3Fe2Cl9", "space_group": "P-3m1", "share_of_atoms": 0.389, "formation_energy_eV_per_atom": -1.632, "structure_is_from": "our own calculations"}, {"formula": "FeCl2", "space_group": "C2/m", "share_of_atoms": 0.25, "formation_energy_eV_per_atom": -1.217, "structure_is_from": "the Materials Project"}, {"formula": "MgCl2", "space_group": "R-3m", "share_of_atoms": 0.25, "formation_energy_eV_per_atom": -2.155, "structure_is_from": "the Materials Project"}, {"formula": "FeCl3", "space_group": "R-3", "share_of_atoms": 0.111, "formation_energy_eV_per_atom": -1.054, "structure_is_from": "the Materials Project"}], "energy_above_that_mixture_meV_per_atom": 85}, "notes_on_the_results": {"notes": ["Through its 6 Cl, Mg shares corners with 6 Fe. Through its 4 Cl, Fe shares corners with 3 Mg. That count leaves out Rb.", "The magnetic order is undecided, since the lowest states are too close to rank with confidence.", "Occupations of the d shells' natural orbitals, out of 1 for each spin, with U = 2.5 eV on Fe: Fe, majority 1.00 × 4, 0.99 and minority 0.61, 0.15, 0.14, 0.12, 0.07.", "The electrons with a U may settle in several states, and this is the lowest that a search found in this cell.", "Its Fermi level lies about 0.1 eV above a gap of about 1.2 eV, with 1 electron between them for every 12 atoms, and about 0.1 eV below a gap of about 1.5 eV, with 1 hole between them for every 12 atoms.", "The crystal comes out as a metal with its U, which suits insulators: a U favours moments, and an order of charges or orbitals that would open a gap can be missed."]}, "run_times": {"relaxation_and_ground_state": ["The learned potential PET-OMat, first guess at the structure, which DFT may not use (12 atoms): 8 s on 4 vCPUs (Intel Xeon).", "r²SCAN+U+rVV10 single point, 6 runs (12 atoms): from 11 s (18 k-points, spin-polarised, light settings) to 23 s (30 k-points, spin-polarised) on 4 vCPUs (Intel Xeon), summing to 1.8 min.", "r²SCAN+U+rVV10 single point, 25 runs (spin-polarised): from 7 s (12 atoms, 100 k-points, light settings) to 41 s (24 atoms, 162 k-points) on 16 vCPUs, summing to 7.2 min.", "r²SCAN+U+rVV10 search for the lowest filling of the orbitals, 2 runs (12 atoms, 9 k-points, spin-polarised, light settings): 21 s to 4.0 min each on 4 vCPUs (Intel Xeon).", "r²SCAN+U+rVV10 relaxation, 2 runs (12 atoms, 120 k-points, spin-polarised): 18 s (2 steps) and 19 s (7 steps) on 16 vCPUs.", "r²SCAN+U+rVV10 single point (48 atoms, 32 k-points, spin-polarised, light settings): 4.0 min on 16 vCPUs (Intel Xeon).", "r²SCAN+U+rVV10 single point with band energies, 2 runs (12 atoms, 324 k-points, spin-polarised): 26 s (bands at 5 k-points) and 52 s (bands at 232 k-points) on 16 vCPUs (Intel Xeon).", "Together these used 3.9 vCPU-hours."]}}